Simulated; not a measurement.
{"formula": "CsReCl2F6", "space_group": "P2_1/c", "property": "orbital make-up of the electronic states", "method": {"name": "r²SCAN, with Löwdin's projections of the states", "program": "our DFT code", "known_error": "In our tests on 61 crystals, our DFT code and VASP agreed within 0.05 eV on a centre and 1 point on a share nine times in ten, but another choice of orbitals often changes a share by 10 to 60% of itself, and typically moves a centre by 0.1 eV, or by 0.3 for an early metal's d and 0.7 for a metal's p."}, "notes": ["Our DFT code projects the states on free atoms' orbitals, made orthogonal by Löwdin's method, and our own script averages over energy, so counts and shares are approximate.", "A shell's centre is the mean energy of the middle 80% of its filled states, over all its element's atoms, and its marks are the means around their 10% and 90% points. Its count includes its share of the bonds, so a formally empty shell has one too.", "What a shell has below the lowest energy that is counted, as in the 2s bands of N, O and F, is left out, so its count can be short.", "Energies are from the valence-band top, and states are counted down to −12 eV, or −17 for Cs 5p. A shell may have gaps between its marks, so its centre is a mean and needn't be a level. Weight in a distant band can pull a mark far out, and the centre too.", "The shares of the highest filled and the lowest empty state are means over any states that are degenerate with them. Those within 0.3 eV can differ, since a flatter band nearby can outweigh that state.", "The rest of the states lies in shells that aren't named, such as most elements' outer s, or in no orbital, as between the atoms. Most metals' empty p shells aren't projected on, so their neighbours' counts and shares take in part of that weight.", "The empty d shell of Cs isn't projected on, so the other atoms' shares take in part of that weight.", "These states are calculated without spin–orbit coupling, which would split Cs 5p and Re 5d.", "The remaining notes are on the crystal's structure and ground state.", "The magnetic orders were compared without spin–orbit coupling, which is strong on Re, and can change which is lowest.", "r²SCAN can choose the wrong magnetic order, or give one to a crystal that really has none."], "caution": "The crystal's structure or ground state is in some doubt; see the notes after the results.", "structure": {"cell": {"a": 7.946, "b": 6.863, "c": 9.168, "beta": 122.56}, "sites": [["Cs", "2a", 0, 0, 0], ["Re", "2d", 0.5, 0, 0.5], ["Cl", "4e", 0.1086, 0.0113, 0.6248], ["F", "4e", 0.2834, 0.1854, 0.4068], ["F", "4e", 0.318, 0.703, 0.9496], ["F", "4e", 0.4454, 0.5198, 0.7742]], "relaxed_in": "r²SCAN", "starting_structure": "a calculated one from the Alexandria database"}, "values": {"filled_shells": {"Cs 5p": {"electrons_per_atom": 6.0, "centre_eV": -7.52, "lower_mark_eV": -7.8, "upper_mark_eV": -6.4}, "Re 5d": {"electrons_per_atom": 4.0, "centre_eV": -4.99, "lower_mark_eV": -7.7, "upper_mark_eV": 0.0}, "Cl 3p": {"electrons_per_atom": 4.8, "centre_eV": -4.05, "lower_mark_eV": -6.9, "upper_mark_eV": -2.0}, "F 2p": {"electrons_per_atom": 5.5, "centre_eV": -5.06, "lower_mark_eV": -7.2, "upper_mark_eV": -3.8}}, "shares_within_0.3_eV_of_the_valence_band_top_percent": {"Re 5d": 61, "F 2p": 36, "Cl 3p": 1, "the rest": 3}, "shares_within_0.3_eV_of_the_conduction_band_bottom_percent": {"Re 5d": 65, "F 2p": 32, "Cl 3p": 1, "the rest": 3}, "shares_of_the_highest_filled_state_percent": {"Re 5d": 62, "F 2p": 36, "the rest": 2}, "shares_of_the_lowest_empty_state_percent": {"Re 5d": 65, "F 2p": 32, "Cl 3p": 1, "the rest": 3}, "other_spins_edge_below_the_valence_band_top_eV": 1.99, "other_spins_edge_above_the_conduction_band_bottom_eV": 0.76, "top_and_bottom_have_opposite_spins": false}, "ground_state": {"method": "r²SCAN", "program": "our DFT code", "energy_above_hull_meV_per_atom": 51, "magnetic_order": "ferromagnetic", "kind_of_order_is_decided_in_this_method": false}, "notes_on_the_results": {"notes": ["The highest energy at which Cs 5p holds most of the states is −7.46 eV, with no empty range between that and the next filled states.", "The remaining notes are on the crystal's structure and ground state.", "The crystal's relaxation moved far from the starting structure.", "The magnetic order is undecided, since the lowest states are too close to rank with confidence.", "Without a U, the gap in r²SCAN of a compound with moments on an open d shell can be several times too narrow."]}, "run_times": {"this_property": ["Our DFT code, r²SCAN single point with density of states (20 atoms, 80 k-points, 448-point k-mesh for the density of states, spin-polarised): 3.6 min on 16 vCPUs (Intel Xeon)."]}}